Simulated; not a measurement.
{"formula": "Rb2Mn3Se4", "space_group": "Ibam", "property": "band gap and magnetic moments under pressure", "method": {"name": "r²SCAN+rVV10, from cells of slightly less and more volume with the shape and atoms relaxed, at 0 K", "program": "dft", "known_error": "In our tests of r²SCAN on nine mostly stiff crystals without moments, the gap's dE/d ln V was on average 1.0 eV from the measured one and its dE/dP 7 meV per GPa, though a soft crystal's error per GPa can be many times that, and those tests say nothing of a magnet's slopes."}, "notes": ["The remaining notes are on the crystal's structure and ground state.", "Without a U, the gap in r²SCAN+rVV10 of a compound with moments on an open d shell can be several times too narrow.", "r²SCAN+rVV10 can choose the wrong magnetic order, or give one to a crystal that really has none."], "values": {"gap_slope_with_pressure_meV_per_GPa": -56.3, "gap_slope_with_log_volume_eV": 1.57, "least_direct_gap_slope_with_log_volume_eV": 2.08, "log_moment_slope_with_log_volume": 0.17, "hydrostatic_bulk_modulus_GPa": 27.9}, "structure": {"cell": {"a": 5.946, "b": 11.679, "c": 14.033}, "sites": [["Rb", "8j", 0.2346, 0.3782, 0], ["Mn", "4a", 0, 0, 0.25], ["Mn", "8g", 0, 0.2601, 0.25], ["Se", "16k", 0.2309, 0.1308, 0.1451]], "relaxed_in": "r²SCAN+rVV10", "starting_structure": "a calculated one from the Materials Project"}, "ground_state": {"method": "r²SCAN+rVV10", "program": "dft", "energy_above_hull_meV_per_atom": 0, "band_gap_eV": 2.21, "magnetic_order": "antiferromagnetic"}, "notes_on_the_results": {"notes": ["With 2% less and more volume (steps of 0.02 in ln V), and the shape and atoms relaxed, in the same magnetic order, the pressure changes by +0.58 and −0.53 GPa, which is a bulk modulus of 27.9 GPa. Each 1% of volume changes a by 0.33%, b by 0.27% and c by 0.39%.", "The r²SCAN+rVV10 gap changes by −31 meV when squeezed and by +32 meV when stretched, so dE/d ln V is 1.57 eV and dE/dP is −56.3 meV per GPa.", "The least direct gap changes by −43 meV when squeezed and by +41 meV when stretched, so its dE/d ln V is 2.08 eV and its dE/dP is −74.4 meV per GPa.", "The integral of the spin density's size, which is 1.54 μB per atom, changes by −0.35% when squeezed and by +0.34% when stretched, so d ln m/d ln V is 0.17."]}, "run_times": {"this_property": ["r²SCAN+rVV10 relaxation in a fixed cell, 6 runs (18 atoms, 80 k-points, spin-polarised): from 42 s to 60 s (both of those: 3 steps) on 16 vCPUs (AMD EPYC), summing to 5.0 min.", "r²SCAN+rVV10 single point with band energies, 3 runs (18 atoms, 80 k-points, spin-polarised): from 41 s (bands at 40 k-points) to 51 s (bands at 41 k-points) on 16 vCPUs (AMD EPYC), summing to 2.3 min.", "Together these used 1.9 vCPU-hours."]}}